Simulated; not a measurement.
{"formula": "CsCO2N5", "space_group": "C2/c", "property": "Seebeck coefficient against doping and temperature", "of": {"carriers": "holes"}, "method": {"name": "Boltzmann equation at a constant relaxation time, on r²SCAN's bands with spin–orbit coupling", "program": "The DFT code and BoltzTraP2 26.3.1", "known_error": "In our only tests with gaps over 1 eV in r²SCAN, on three oxides and TiCoSb, whose gaps reach 2.2 eV, it fell short of all 14 measured coefficients, typically by a third. Our checks add no k-points between the lines that a note describes, so a value can occasionally be off by several times what they show, above all where many bands cross near an edge, as in a supercell."}, "notes": ["Each mass is that of one parabolic band with as many holes and the same conductivity or Seebeck coefficient.", "The values without an axis are for grains of all orientations side by side. In so low a symmetry the axes are the conductivity's principal ones, which are found anew at each doping and temperature.", "While one sign of carrier conducts, the coefficient depends on how the relaxation time changes with energy, and not on its length. The second set of values has scattering in proportion to the density of states, which in doped crystals missed measurements by more, nearly always falling short, and sometimes had the wrong sign.", "Doping only moves the Fermi level in the static crystal's bands, which is crude at 10²¹ per cm³. Phonon drag and polarons are left out, and whether the crystal can be so doped or so heated isn't calculated.", "The remaining notes are on the crystal's structure and ground state.", "The gap in r²SCAN is typically 20 to 30% too narrow, by our tests."], "caution": "Some of these results are doubtful; see the notes after them.", "values": {"net_doping_per_cm3": [1e+18, 1e+19, 1e+20, 1e+21], "seebeck_coefficient_microvolt_per_K": {"300 K": [862, 664, 465, 265], "600 K": [873, 674, 475, 274], "900 K": [894, 696, 497, 298]}, "seebeck_coefficient_with_scattering_by_density_of_states_microvolt_per_K": {"300 K": [897, 698, 500, 298], "600 K": [897, 698, 500, 298], "900 K": [920, 721, 522, 323]}, "seebeck_coefficient_by_axis_microvolt_per_K": {"best conducting": {"300 K": [858, 659, 460, 260], "600 K": [862, 663, 464, 262], "900 K": [898, 699, 500, 300]}, "second": {"300 K": [878, 679, 480, 279], "600 K": [878, 680, 481, 279], "900 K": [874, 675, 476, 275]}, "third": {"300 K": [null, null, null, null], "600 K": [null, null, null, null], "900 K": [null, null, null, null]}}, "conductivity_over_relaxation_time_1e18_per_ohm_m_s": {"300 K": [0.00044, 0.0044, 0.044, 0.43], "600 K": [0.00035, 0.0035, 0.035, 0.34], "900 K": [0.00029, 0.0029, 0.029, 0.29]}, "conductivity_over_relaxation_time_by_axis_1e18_per_ohm_m_s": {"best conducting": {"300 K": [0.00063, 0.0063, 0.063, 0.61], "600 K": [0.00047, 0.0047, 0.047, 0.46], "900 K": [0.00038, 0.0038, 0.038, 0.37]}, "second": {"300 K": [0.00051, 0.0051, 0.051, 0.51], "600 K": [0.00044, 0.0044, 0.044, 0.43], "900 K": [0.00037, 0.0037, 0.037, 0.36]}, "third": {"300 K": [null, null, null, null], "600 K": [null, null, null, null], "900 K": [null, null, null, null]}}, "fermi_level_below_the_valence_band_top_eV": {"300 K": [-0.22, -0.16, -0.1, -0.04], "600 K": [-0.46, -0.34, -0.22, -0.1], "900 K": [-0.71, -0.53, -0.36, -0.17]}, "conductivity_mass_in_electron_masses": {"300 K": [64, 64, 64, 65], "600 K": [80, 80, 80, 82], "900 K": [96, 96, 96, 98]}, "seebeck_mass_in_electron_masses": {"300 K": [17, 17, 17, 16], "600 K": [9.4, 9.4, 9.4, 8.9], "900 K": [7.4, 7.4, 7.4, 7.2]}, "highest_power_factor_over_relaxation_time_1e10_W_per_m_K2_s": {"300 K": 3.0, "600 K": 2.6, "900 K": 2.5}, "doping_at_that_power_factor_per_cm3": {"300 K": 1e+21, "600 K": 1e+21, "900 K": 1e+21}, "seebeck_coefficient_at_that_power_factor_microvolt_per_K": {"300 K": 265, "600 K": 274, "900 K": 298}, "gap_of_these_bands_eV": 3.15}, "structure": {"cell": {"a": 16.128, "b": 4.892, "c": 14.894, "beta": 105.41}, "sites": [["Cs", "8f", 0.1164, 0.0553, 0.3916], ["C", "8f", 0.1352, 0.3239, 0.1341], ["O", "8f", 0.1946, 0.0403, 0.7231], ["O", "8f", 0.245, 0.072, 0.107], ["N", "8f", 0.0355, 0.4104, 0.6388], ["N", "8f", 0.0691, 0.3326, 0.57], ["N", "8f", 0.0767, 0.3715, 0.1807], ["N", "8f", 0.1326, 0.501, 0.0655], ["N", "8f", 0.1953, 0.1044, 0.1564]], "relaxed_in": "r²SCAN", "starting_structure": "a measured one from the Crystallography Open Database"}, "ground_state": {"method": "r²SCAN", "program": "dft", "energy_above_hull_meV_per_atom": 614, "magnetic_order": "none"}, "notes_on_the_results": {"notes": ["The holes are so heavy that they may hop rather than move in bands, which the calculation assumes.", "The bands have a gap of 3.15 eV, against a gap of 3.16 eV without spin–orbit coupling.", "The sums count the calculated bands' states within 1.2 eV of the band edges, with BoltzTraP2's limit on the Fermi function's argument (fd._FD_XMAX) set to 60. For the second set, our script finds the mean squared velocity at each energy in bins of 0.005 meV, on up to eight randomly shifted k-meshes.", "BoltzTraP2 interpolated the bands from 182 k-points that symmetry leaves distinct, and misses further points near the edges by about 2 meV. The crystal's lattice planes lie up to 14.4 Å apart, so each k-point near a band edge was put on a line of 16 across the zone, at right angles to those planes. As a check, the sums were repeated with lines of half as many, and with a Fourier series that is smoother from one line to the next, each time with other random shifts. That changes the given tables of Seebeck coefficients and conductivities by 3% or less, with a coefficient's size taken as at least 86 μV/K and at most 500. Any that it changes by over 5%, or doesn't give, is null, as is an axis's coefficient wherever its conductivity is. So is any mass or power factor that rests on one, or itself changes by over 10%, or whose best doping isn't settled.", "The highest power factor is sought among the dopings of 10¹⁷ to 10²¹ per cm³ that give the coefficient the carriers' own sign, and leave the Fermi level within 0.5 eV of the gap. At 300, 600 and 900 K it is still rising at one of those limits."]}, "run_times": {"this_property": ["r²SCAN+SOC single point with band energies, 2 runs (36 atoms, 25 k-points): 51 s (bands at 28 k-points) and 52 s (bands at 32 k-points) on 16 vCPUs (Intel Xeon).", "r²SCAN+SOC single point with band energies (36 atoms, 25 k-points, bands at 160 k-points): 2.8 min on 16 vCPUs (Intel Xeon).", "BoltzTraP2, band interpolation and Boltzmann transport, 3 runs (36 atoms, 28 bands): from 12 s (94 irreducible k-points) to 20 s (182 irreducible k-points) on 4 vCPUs (AMD EPYC), summing to 51 s.", "Together these used 75 vCPU-minutes."]}}